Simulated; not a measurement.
{"formula": "Ti4Nb4Pt", "space_group": "Fmmm", "property": "electric field gradients and quadrupole couplings", "method": {"name": "r²SCAN", "program": "dft", "known_error": "These runs use the DFT code's usual PAW data, as the ground state did."}, "notes": ["The gradients are for atoms at rest. Vzz is the tensor's principal value of largest size. A coupling is the size of eQVzz/h, for the isotope's tabulated quadrupole moment Q (Stone, IAEA, INDC(NDS)-0833, 2021). A site's number counts its element's sites in the structure's order.", "Spin–orbit coupling is left out, which can move the gradients at and beside Pt. In our tests it moved some heavy elements' by next to nothing, and Bi's in Bi₂Se₃ by over half.", "We haven't compared a gradient at Pt with measurement, so the known error doesn't cover it.", "The gradients are those of the magnetic state, whose order, uneven filling of the orbitals or slight distortion can give a site a gradient or an asymmetry that the structure's symmetry forbids. Where it makes a site's atoms differ, the largest is given. An NQR line leaves out the hyperfine field of that order, which would split it."], "caution": "Some of these results are doubtful; see the notes after them.", "structure": {"cell": {"a": 4.483, "b": 9.788, "c": 14.074}, "sites": [["Ti", "8h", 0, 0.3372, 0], ["Ti", "8i", 0, 0, 0.3284], ["Nb", "16m", 0, 0.1694, 0.1642], ["Pt", "4a", 0, 0, 0]], "relaxed_in": "r²SCAN", "starting_structure": "a calculated one from the Alexandria database"}, "values": {"sites": {"Ti1": {"Vzz_1e21_V_per_m2": 2.25, "asymmetry": 0.06, "isotope": "49Ti", "quadrupole_coupling_size_MHz": 13.4, "highest_NQR_line_MHz": 2.88}, "Ti2": {"Vzz_1e21_V_per_m2": -2.0, "asymmetry": 0.55, "isotope": "49Ti", "quadrupole_coupling_size_MHz": 12.0, "highest_NQR_line_MHz": 2.49}, "Nb": {"Vzz_1e21_V_per_m2": -4.57, "asymmetry": 0.77, "isotope": "93Nb", "quadrupole_coupling_size_MHz": 35.4, "highest_NQR_line_MHz": 5.6}, "Pt": {"Vzz_1e21_V_per_m2": -5.07, "asymmetry": 0.67, "Vzz_axis": "along c"}}}, "ground_state": {"method": "r²SCAN", "program": "dft", "energy_above_hull_meV_per_atom": 91, "magnetic_order": "antiferromagnetic"}, "notes_on_the_results": {"notes": ["By Löwdin's projections in the DFT code, Pt's d orbitals hold 8.81 electrons, and dxy + dx²−y² − (dxz + dyz)/2 − dz² is −0.01, with z along the axis of Vzz. These counts move charge from anions to cations, so they compare only between sites with like neighbours, and to about 0.03 electron. A positive imbalance makes Vzz more positive, but uneven p orbitals, which aren't counted, often outweigh it.", "The gradient at Pt is what is left of large parts that cancel.", "At Ti1, Ti2 and Nb, a coarser mesh of k-points may change the gradient by up to a quarter, or by 0.04 × 10²¹ V/m² where it is small.", "The remaining notes are on the crystal's structure and ground state.", "DFT often gives a metal weak moments that the real one lacks, so this one's may not be real."]}, "run_times": {"this_property": ["r²SCAN single point with electric field gradients (18 atoms, 768 k-points, spin-polarised): 3.8 min on 16 vCPUs (Intel Xeon).", "r²SCAN single point with electric field gradients on a coarser k-mesh as a check (18 atoms, 324 k-points, spin-polarised): 53 s on 16 vCPUs (Intel Xeon).", "r²SCAN single point (18 atoms, 324 k-points, spin-polarised): 2.2 min on 16 vCPUs (Intel Xeon).", "Together these used 1.8 vCPU-hours."]}}